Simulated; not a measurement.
{"title": "First ligand exchange, on hydroxylated wurtzite ZnO(0001), with 5.6 bridging OH per nm²: GaMe₃ binds at O–H and loses Me as CH₄", "sort": "first ligand exchange", "process": "Steps of this sort occur in a precursor's half-cycle of atomic layer deposition. These molecules and this surface are one of many combinations that were calculated for comparison, and need not be a working process.", "equation": "O–H* + GaMe₃ → O–GaMe₂* + CH₄", "notation": "A star marks what is bound to the surface. Me is methyl.", "surface": "hydroxylated wurtzite ZnO(0001), with 5.6 bridging OH per nm²", "molecules": ["GaMe₃, trimethylgallium (TMGa)", "CH₄, methane"], "series": [{"series": "on several surfaces: GaMe₃ binds at X–H and loses Me as CH₄", "what_changes": "the surface", "here": "hydroxylated wurtzite ZnO(0001), with 5.6 bridging OH per nm²"}, {"series": "on hydroxylated wurtzite ZnO(0001), with 5.6 bridging OH per nm²: MMe₃ binds at O–H and loses Me as CH₄", "what_changes": "the central atom M", "here": "Ga"}], "method": {"slab": "The slab was cut from the bulk crystal, with 4 bilayers, of which the lowest 2 are held. It has one OH for every two top Zn, at places that were sought with the learned potential PET-MAD and ranked in r²SCAN+rVV10. Its back has H on half of the O, which fills its bands. The cell has r²SCAN+rVV10's own lattice constants. The slab is undoped, so the field of the crystal's spontaneous polarisation isn't screened by carriers. For this record DFT relaxed all but the 54 held atoms of the slab's 114 (Zn₄₈H₁₂O₅₄), in a periodic cell of 11.17 by 11.17 Å at 120° (1.08 nm²) that is 27.5 Å high.", "dft": "Plane-wave PAW DFT in our DFT code, with a cutoff of 540 eV (around which the plane waves fade out), the Γ point alone, Gaussian smearing of 0.01 eV and a dipole correction. Each gas is one molecule in a box, at the same cutoff. Structures were converged on r²SCAN+rVV10's own forces, to 0.03 eV/Å unless a doubt says otherwise, by our optimiser, in which a learned potential only chooses the next point. Each energy is then a single point with a search for lower electronic states, magnetic ones included. The values in HSE06-D3(BJ), rev-vdW-DF2 and RPBE are such single points on r²SCAN+rVV10's structures, and not those methods' own minima or saddles. RPBE has no dispersion term, so can put a state that dispersion binds, as it does a large adsorbed molecule, far too high.", "search": "Paths were searched with the potential PET-MAD (PET-MAD-S 1.6, learned from r²SCAN without spin), with D3(BJ) added. From 16 choices of reacting atoms it relaxed 224 poses with the bonds half made, tried to climb from 34 of them to saddles, and drove the bonds from 20 other starts, and found 50 paths, repeats included. The choices were of these sorts: at an OH bonded to three Zn, with that group's own hydrogen; at an OH bonded to three Zn, with the proton of a neighbour, an OH bonded to three Zn; at an O atom bonded to four Zn, with the proton of a neighbour, an OH bonded to three Zn; at an OH bonded to three Zn, with that group's own hydrogen, from a start that also touches an O atom bonded to four Zn; at an OH bonded to three Zn, with that group's own hydrogen, from a start that also touches an OH bonded to three Zn. A second learned potential made 171 further searches for saddles and relaxed 200 poses of the adsorbed gas. 12 of the lowest paths were then tried in DFT. The record gives one that runs downhill from the gas if there is one, and otherwise the lowest, preferring those without side reactions. Each saddle has a negative curvature in DFT, and was followed down on both sides. A lower path, or another reaction altogether, may exist. Any barrier between the gas and the path's start wasn't searched for in DFT.", "zero_point_terms": "They are harmonic, from the vibrations of 18 atoms at and around the reacting bonds, with all the others held. Each is for r²SCAN+rVV10's own states, and needn't suit a method whose value is between others.", "warnings": "The optimiser's points go through the program's interface for dynamics, which can warn of a trajectory's energy whenever the search jumps to an unrelated structure. A real change of electronic state at a given structure shows against its single point, and is then listed as a doubt."}, "known_errors": ["This sort of step missed our check against measurements. Against 4 measured apparent activation energies, of silanes with silica's OH and of water with Al–CH₃, with zero-point terms added, r²SCAN+rVV10 was off by 0.27 eV on average (31% of their mean size), and too low in 2. On the same structures the error was 0.26 eV (30%) in HSE06-D3(BJ), 0.28 eV (33%) in rev-vdW-DF2, 0.48 eV (56%) in RPBE. Of 5 differences over 0.3 eV between those cases, r²SCAN+rVV10 had the right sign in 3, and was off by 0.45 eV (55%) on average. One reference was measured in supercritical CO₂, and one is our slope through two measured rates. No barrier of a metal precursor, or on a nitride, was checked. As a rough test of energies, one molecule's ligand exchanges in r²SCAN+rVV10 released this share of a whole cycle's measured heat, which includes the film's condensation: 72% for Al₂O₃.", "In 97 random steps of this kind, searched with one potential, a second search with twice the tries found a path more than 0.1 eV lower, or one with no barrier, in 16, where barriers averaged 0.9 eV. Three slower ones hadn't ended, and neither search can find a mechanism that wasn't among its routes.", "On our structures, mostly of non-metals, VASP's single points repeated 133 of r²SCAN+rVV10's barriers to 0.008 eV on average (1% of their mean size), and 159 reaction energies to 0.012 eV (1%). A finer k-mesh moved such values by under 0.01 eV on average (under 1%), and by 0.17 eV at most.", "Energies are electronic ones, extrapolated to no smearing, with no zero-point, thermal or entropy terms and no spin–orbit coupling. They hold for this slab and coverage, and the slab's size wasn't varied for this case."], "doubts": ["Some of these results are doubtful; see the notes after them."], "reacting_bonds": {"site_and_mechanism": "at an OH bonded to three Zn, with that group's own hydrogen", "bonds_to_form": ["H112–C116", "Ga115–O106"], "bonds_to_break": ["O106–H112", "Ga115–C116"]}, "outcome": "Three saddles were found on the path.", "values": [{"quantity": "barrier", "definition": "The energy of saddle 3 less that of intermediate 4. It's the path's largest rise from a minimum to a later saddle.", "eV": {"r²SCAN+rVV10": 0.98, "HSE06-D3(BJ)": 1.05, "rev-vdW-DF2": 0.97, "RPBE": 1.08}, "agreement": "The slab's 3 methods with dispersion span 0.08 eV, or 8% of r²SCAN+rVV10's value.", "zero_point_term_to_add_eV": {"r²SCAN+rVV10": -0.14}}, {"quantity": "saddle's energy from the gas", "definition": "The energy of saddle 1 less that of the reactants apart. It's negative where the saddle lies below the gas's level.", "eV": {"r²SCAN+rVV10": -1.16, "HSE06-D3(BJ)": -1.17, "rev-vdW-DF2": -0.83, "RPBE": 0.27}, "agreement": "The slab's 3 methods with dispersion agree on the sign, and span 0.34 eV, or 29% of r²SCAN+rVV10's value. RPBE, without dispersion, has the opposite sign to r²SCAN+rVV10.", "zero_point_term_to_add_eV": {"r²SCAN+rVV10": 0.02}}, {"quantity": "reverse barrier, out of an earlier well", "definition": "The energy of saddle 1 less that of intermediate 4. It's the largest such rise on the way back from the path's end. Intermediate 4 comes before the step's own change is complete, and from the path's end back to it the largest rise is only 0.40 eV in r²SCAN+rVV10.", "eV": {"r²SCAN+rVV10": 1.13, "HSE06-D3(BJ)": 1.21, "rev-vdW-DF2": 1.11, "RPBE": 1.28}, "agreement": "The slab's 3 methods with dispersion span 0.10 eV, or 9% of r²SCAN+rVV10's value.", "zero_point_term_to_add_eV": {"r²SCAN+rVV10": -0.04}}, {"quantity": "adsorption energy", "definition": "The energy of the adsorbed complex less that of the reactants apart. It's negative where the gas binds. The value includes a change of the surface's own, in which Zn99–O105 parted. Places near the reacting sites were searched, and DFT also began from the lowest pose of a separate search over the whole face.", "eV": {"r²SCAN+rVV10": -1.72, "HSE06-D3(BJ)": -1.78, "rev-vdW-DF2": -1.3, "RPBE": -0.25}, "agreement": "The slab's 3 methods with dispersion agree on the sign, and span 0.48 eV, or 28% of r²SCAN+rVV10's value. RPBE, without dispersion, has the same sign as r²SCAN+rVV10.", "zero_point_term_to_add_eV": {"r²SCAN+rVV10": 0.06}}, {"quantity": "reaction energy", "definition": "The energy of the products apart less that of the reactants apart. It's negative where the step releases energy. The surface after was relaxed from this path's end, and may not be in its lowest form.", "eV": {"r²SCAN+rVV10": -1.86, "HSE06-D3(BJ)": -1.85, "rev-vdW-DF2": -1.62, "RPBE": -1.11}, "agreement": "The slab's 3 methods with dispersion agree on the sign, and span 0.24 eV, or 13% of r²SCAN+rVV10's value. RPBE, without dispersion, has the same sign as r²SCAN+rVV10.", "zero_point_term_to_add_eV": {"r²SCAN+rVV10": 0.02}}, {"quantity": "reaction energy to the lowest product found", "definition": "The same equation's energy, to the lowest product of a separate search over sites and conformers, which a learned potential proposed and DFT relaxed. No path to that product was calculated. This case's series take this value. Its route or site, before it relaxed: at an OH bonded to three Zn, with the proton of a neighbour, an OH bonded to three Zn. In it O103 is bonded to Ga115, Zn92, Zn97 and Zn95; O106 is bonded to H112, Ga115 and Zn102; Ga115 is bonded to O103, C124, O106 and C116.", "eV": {"r²SCAN+rVV10": -2.06, "HSE06-D3(BJ)": -2.1, "rev-vdW-DF2": -1.89, "RPBE": -1.41}, "agreement": "The slab's 3 methods with dispersion agree on the sign, and span 0.21 eV, or 10% of r²SCAN+rVV10's value. RPBE, without dispersion, has the same sign as r²SCAN+rVV10."}, {"quantity": "reaction energy before anything leaves", "definition": "The energy of the path's end less that of the reactants apart.", "eV": {"r²SCAN+rVV10": -1.71, "HSE06-D3(BJ)": -1.72, "rev-vdW-DF2": -1.4, "RPBE": -0.47}, "agreement": "The slab's 3 methods with dispersion agree on the sign, and span 0.32 eV, or 19% of r²SCAN+rVV10's value. RPBE, without dispersion, has the same sign as r²SCAN+rVV10.", "zero_point_term_to_add_eV": {"r²SCAN+rVV10": 0.04}}, {"quantity": "desorption energy of what leaves", "definition": "The energy of the products apart less that of the path's end. It includes the surface's relaxation afterwards, and no barrier to it was searched for.", "eV": {"r²SCAN+rVV10": -0.15, "HSE06-D3(BJ)": -0.13, "rev-vdW-DF2": -0.22, "RPBE": -0.64}, "agreement": "The slab's 3 methods with dispersion agree on the sign, and span 0.09 eV, or 60% of r²SCAN+rVV10's value. RPBE, without dispersion, has the same sign as r²SCAN+rVV10.", "zero_point_term_to_add_eV": {"r²SCAN+rVV10": -0.02}}], "rate_constants": {"about": "log₁₀ of rates in s⁻¹ over one saddle at one site, by harmonic transition-state theory. Each takes its method's energies, and r²SCAN+rVV10's quantum vibrations of the atoms that the zero-point terms cover, with those under 50 cm⁻¹ raised to that. The spread is that of the methods with dispersion. It isn't the whole error, since tunnelling, other paths, anharmonic motion and the other atoms' entropy are left out. None is given where a barrier is too low for the theory, or from a molecule that the method binds by under 3kT. They haven't been checked against measurements, and aren't rates of growth or etching.", "tables": [{"of": "From intermediate 4 over saddle 3.", "rates": [{"celsius": 100, "log10_per_second": {"r²SCAN+rVV10": 1.5, "HSE06-D3(BJ)": 0.6, "rev-vdW-DF2": 1.7, "RPBE": 0.2}, "spread_in_decades": 1.1}, {"celsius": 200, "log10_per_second": {"r²SCAN+rVV10": 4.0, "HSE06-D3(BJ)": 3.2, "rev-vdW-DF2": 4.1, "RPBE": 2.9}, "spread_in_decades": 0.9}, {"celsius": 300, "log10_per_second": {"r²SCAN+rVV10": 5.6, "HSE06-D3(BJ)": 5.0, "rev-vdW-DF2": 5.7, "RPBE": 4.7}, "spread_in_decades": 0.7}, {"celsius": 400, "log10_per_second": {"r²SCAN+rVV10": 6.7, "HSE06-D3(BJ)": 6.2, "rev-vdW-DF2": 6.8, "RPBE": 6.0}, "spread_in_decades": 0.6}]}, {"of": "Backwards from intermediate 4 over saddle 1.", "rates": [{"celsius": 100, "log10_per_second": {"r²SCAN+rVV10": -2.1, "HSE06-D3(BJ)": -3.3, "rev-vdW-DF2": -1.9, "RPBE": null}, "spread_in_decades": 1.4}, {"celsius": 200, "log10_per_second": {"r²SCAN+rVV10": 1.0, "HSE06-D3(BJ)": 0.2, "rev-vdW-DF2": 1.2, "RPBE": null}, "spread_in_decades": 1.0}, {"celsius": 300, "log10_per_second": {"r²SCAN+rVV10": 3.1, "HSE06-D3(BJ)": 2.4, "rev-vdW-DF2": 3.3, "RPBE": null}, "spread_in_decades": 0.9}, {"celsius": 400, "log10_per_second": {"r²SCAN+rVV10": 4.6, "HSE06-D3(BJ)": 4.0, "rev-vdW-DF2": 4.7, "RPBE": null}, "spread_in_decades": 0.7}]}]}, "notes": ["Where two minima follow each other on the path, the saddle between them wasn't located. They can differ in conformation or in bonding.", "The first path began above the adsorbed complex, and had its top at -0.32 eV from the reactants apart in r²SCAN+rVV10. So the potential also drove the step's bonds from that complex, and DFT tried the lowest of those paths. This record gives the second path. The first's last energy is -2.05 eV."], "states": {"about": "All of these are r²SCAN+rVV10's, unless a key names another method. An atom's number is its place in the cell, and a bonded neighbour is any atom within about 1.3 times the sum of the covalent radii, which at a saddle can be a mere contact. Energies count from the surface before the step, with any arriving gas far away. An imaginary wavenumber is from DFT's curvature along a direction that the optimiser's model gave, so its size is a lower limit. Stiff vibrations are the harmonic ones above 1300 cm⁻¹, of the atoms around the reacting bonds alone. A slab's gap and edges are those of the whole thin slab at its k-points, surface states and underside included, so they aren't the material's own. Where a molecule has no bound empty level, its LUMO is a state of its box. The dipole is the whole cell's, and is positive where its positive end is on top.", "in_order": [{"state": "the surface before the step", "is": "a minimum", "lengths_Å": {"O106–H112": 0.96}, "stiff_vibrations_per_cm": [3833], "bonded_neighbours_Å": {"O106": "H112 0.96, Zn102 2.09, Zn92 2.20, Zn94 2.21", "H112": "O106 0.96"}, "bader_charges_e": {"O106": -1.25, "H112": 0.54}, "gap_eV": {"r²SCAN+rVV10": 1.57, "HSE06-D3(BJ)": 2.86}, "band_edges_from_the_vacuum_eV": {"r²SCAN+rVV10": {"highest_filled": -4.23, "lowest_empty": -2.67}, "HSE06-D3(BJ)": {"highest_filled": -4.99, "lowest_empty": -2.13}}, "dipole_e_Å": 0.35}, {"state": "the arriving gas", "is": "a molecule of GaC₃H₉", "lengths_Å": {"Ga115–C116": 1.96}, "bonded_neighbours_Å": {"Ga115": "C116 1.96, C124 1.96, C120 1.96", "C116": "H119 1.09, H118 1.09, H117 1.09, Ga115 1.96"}, "bader_charges_e": {"Ga115": 1.31, "C116": -0.41}, "homo_lumo_gap_eV": {"r²SCAN+rVV10": 5.44, "HSE06-D3(BJ)": 6.18}}, {"state": "the adsorbed complex", "is": "a minimum off the path, the lowest that was found with the gas whole, which may lie at another site", "energy_eV": -1.72, "lengths_Å": {"Ga115–C116": 2.03, "Ga115–O106": 1.94, "H118–Zn94": 2.18}, "bonded_neighbours_Å": {"Zn94": "O82 1.91, O90 1.92, O80 1.94", "O106": "H112 0.98, Ga115 1.94, Zn102 1.95", "Ga115": "O106 1.94, C120 1.98, C124 2.01, C116 2.03", "C116": "H119 1.10, H117 1.10, H118 1.10, Ga115 2.03", "H118": "C116 1.10"}, "bader_charges_e": {"Zn94": 1.27, "O106": -1.29, "Ga115": 1.47, "C116": -0.43, "H118": -0.07, "sum over the atoms from the gas": -0.06}, "gap_eV": {"r²SCAN+rVV10": 1.63, "HSE06-D3(BJ)": 2.8}, "dipole_e_Å": -0.43, "other_bonds_since_the_reactants": "Zn97–O105 and Zn100–O105 formed, and Zn92–O106, Zn94–O105, Zn94–O106, Zn95–O103 and Zn99–O105 parted"}, {"state": "the path's start", "is": "a minimum", "energy_eV": -1.51, "lengths_Å": {"H112–C116": 4.44, "Ga115–O106": 3.92, "O106–H112": 0.96, "Ga115–C116": 2.04}, "bonded_neighbours_Å": {"O106": "H112 0.96, Zn102 2.03, Zn97 2.10", "H112": "O106 0.96", "Ga115": "O103 1.95, C120 1.98, C124 1.99, C116 2.04", "C116": "H119 1.10, H117 1.10, H118 1.10, Ga115 2.04"}, "bader_charges_e": {"O106": -1.25, "H112": 0.55, "Ga115": 1.45, "C116": -0.41, "sum over the atoms from the gas": -0.08}, "gap_eV": {"r²SCAN+rVV10": 1.62, "HSE06-D3(BJ)": 2.76}, "dipole_e_Å": -0.49, "other_bonds_since_the_reactants": "Zn97–O105, Zn97–O106, Zn100–O105 and O103–Ga115 formed, and Zn92–O106, Zn94–O105, Zn94–O106, Zn95–O103, Zn97–O103 and Zn99–O105 parted"}, {"state": "saddle 1", "is": "a saddle", "energy_eV": -1.16, "lengths_Å": {"H112–C116": 4.3, "Ga115–O106": 3.79, "O106–H112": 0.96, "Ga115–C116": 2.31}, "angles_deg": {"O106–H112–C116": 72, "Ga115–C116–H112": 69, "H112–O106–Ga115": 102, "C116–Ga115–O106": 81}, "imaginary_wavenumber_per_cm": 410, "bonded_neighbours_Å": {"O106": "H112 0.96, Zn102 2.06, Zn97 2.12", "H112": "O106 0.96", "Ga115": "O103 1.92, C120 1.96, C124 1.97, C116 2.31", "C116": "H117 1.08, H119 1.08, H118 1.09, Zn99 2.20, Ga115 2.31"}, "bader_charges_e": {"O106": -1.25, "H112": 0.54, "Ga115": 1.45, "C116": -0.51}, "gap_eV": {"r²SCAN+rVV10": 1.64, "HSE06-D3(BJ)": 2.81}, "dipole_e_Å": -0.14, "other_bonds_since_the_reactants": "Zn97–O105, Zn97–O106, Zn99–C116, Zn100–O105 and O103–Ga115 formed, and Zn92–O106, Zn94–O105, Zn94–O106, Zn95–O103, Zn97–O103 and Zn99–O105 parted"}, {"state": "intermediate 1", "is": "a minimum", "energy_eV": -1.28, "lengths_Å": {"H112–C116": 4.35, "Ga115–O106": 3.68, "O106–H112": 0.96, "Ga115–C116": 2.92}, "other_bonds_since_the_reactants": "Zn97–O105, Zn97–O106, Zn99–C116, Zn100–O105 and O103–Ga115 formed, and Zn92–O106, Zn94–O105, Zn94–O106, Zn95–O103, Zn97–O103 and Zn99–O105 parted"}, {"state": "intermediate 2", "is": "a minimum", "energy_eV": -1.3, "lengths_Å": {"H112–C116": 4.37, "Ga115–O106": 3.68, "O106–H112": 0.96, "Ga115–C116": 3.16}, "other_bonds_since_the_reactants": "Zn97–O105, Zn97–O106, Zn99–C116, Zn100–O105 and O103–Ga115 formed, and Zn92–O106, Zn94–O105, Zn94–O106, Zn95–O103, Zn97–O103 and Zn99–O105 parted"}, {"state": "saddle 2", "is": "a saddle", "energy_eV": -1.17, "lengths_Å": {"H112–C116": 3.93, "Ga115–O106": 3.03, "O106–H112": 0.96, "Ga115–C116": 3.73}, "angles_deg": {"O106–H112–C116": 89, "Ga115–C116–H112": 53, "H112–O106–Ga115": 106, "C116–Ga115–O106": 72}, "imaginary_wavenumber_per_cm": 99, "bonded_neighbours_Å": {"O106": "H112 0.96, Zn102 1.96", "H112": "O106 0.96", "Ga115": "O103 1.84, C120 1.94, C124 1.95", "C116": "H117 1.09, H118 1.10, H119 1.10, Zn99 1.99"}, "bader_charges_e": {"O106": -1.26, "H112": 0.54, "Ga115": 1.47, "C116": -0.35}, "gap_eV": {"r²SCAN+rVV10": 1.59, "HSE06-D3(BJ)": 2.62}, "dipole_e_Å": 0.07, "other_bonds_since_the_reactants": "Zn97–O105, Zn99–C116, Zn100–O105 and O103–Ga115 formed, and Zn92–O106, Zn94–O105, Zn94–O106, Zn95–O103, Zn97–O103 and Zn99–O105 parted"}, {"state": "intermediate 3", "is": "a minimum", "energy_eV": -2.29, "lengths_Å": {"H112–C116": 3.4, "Ga115–O106": 1.94, "O106–H112": 0.96, "Ga115–C116": 4.27}, "other_bonds_since_the_reactants": "Zn97–O105, Zn99–C116, Zn100–O105 and O103–Ga115 formed, and Zn92–O106, Zn94–O105, Zn94–O106, Zn95–O103, Zn97–O103 and Zn99–O105 parted"}, {"state": "intermediate 4", "is": "a minimum", "energy_eV": -2.3, "lengths_Å": {"H112–C116": 2.4, "Ga115–O106": 1.93, "O106–H112": 0.97, "Ga115–C116": 4.17}, "bonded_neighbours_Å": {"O106": "H112 0.97, Ga115 1.93, Zn102 1.99", "H112": "O106 0.97", "Ga115": "O103 1.92, O106 1.93, C120 1.96, C124 1.98", "C116": "H118 1.09, H117 1.10, H119 1.10, Zn99 2.00"}, "bader_charges_e": {"O106": -1.26, "H112": 0.57, "Ga115": 1.58, "C116": -0.36}, "gap_eV": {"r²SCAN+rVV10": 1.59, "HSE06-D3(BJ)": 2.65}, "dipole_e_Å": -0.22, "other_bonds_since_the_reactants": "Zn97–O105, Zn99–C116, Zn100–O105 and O103–Ga115 formed, and Zn92–O106, Zn94–O105, Zn94–O106, Zn95–O103, Zn97–O103 and Zn99–O105 parted"}, {"state": "saddle 3", "is": "a saddle", "energy_eV": -1.31, "lengths_Å": {"H112–C116": 1.3, "Ga115–O106": 1.85, "O106–H112": 1.38, "Ga115–C116": 3.64}, "angles_deg": {"O106–H112–C116": 160, "Ga115–C116–H112": 34, "H112–O106–Ga115": 111, "C116–Ga115–O106": 44}, "imaginary_wavenumber_per_cm": 1042, "bonded_neighbours_Å": {"O106": "Ga115 1.85, Zn102 1.89", "H112": "C116 1.30", "Ga115": "O106 1.85, O103 1.98, C120 1.97, C124 2.01", "C116": "H119 1.09, H118 1.09, H117 1.10, H112 1.30, Zn99 2.24"}, "bader_charges_e": {"O106": -1.28, "H112": 0.39, "Ga115": 1.59, "C116": -0.37}, "gap_eV": {"r²SCAN+rVV10": 1.42, "HSE06-D3(BJ)": 2.5}, "dipole_e_Å": -0.38, "other_bonds_since_the_reactants": "Zn97–O105, Zn99–C116, Zn100–O105 and O103–Ga115 formed, and Zn92–O106, Zn94–O105, Zn94–O106, Zn95–O103, Zn97–O103 and Zn99–O105 parted"}, {"state": "the path's end", "is": "a minimum", "energy_eV": -1.71, "lengths_Å": {"H112–C116": 1.1, "Ga115–O106": 1.81, "O106–H112": 2.48, "Ga115–C116": 4.0}, "bonded_neighbours_Å": {"O106": "Ga115 1.81, Zn102 1.84", "H112": "C116 1.10", "Ga115": "O106 1.81, O103 2.01, C120 1.97, C124 2.02", "C116": "H119 1.09, H118 1.09, H117 1.09, H112 1.10"}, "bader_charges_e": {"O106": -1.29, "H112": 0.06, "Ga115": 1.6, "C116": -0.06}, "gap_eV": {"r²SCAN+rVV10": 0.96, "HSE06-D3(BJ)": 1.96}, "dipole_e_Å": -0.52, "other_bonds_since_the_reactants": "Zn97–O105, Zn100–O105 and O103–Ga115 formed, and Zn92–O106, Zn94–O105, Zn94–O106, Zn95–O103, Zn97–O103 and Zn99–O105 parted"}, {"state": "the surface after the step", "is": "a minimum", "lengths_Å": {"Ga115–O106": 1.86}, "bonded_neighbours_Å": {"O106": "Ga115 1.86, Zn102 2.00, Zn97 2.04, Zn96 2.30", "Ga115": "O106 1.86, O103 2.00, C120 1.97, C124 1.99"}, "bader_charges_e": {"O106": -1.3, "Ga115": 1.57}, "gap_eV": {"r²SCAN+rVV10": 1.49, "HSE06-D3(BJ)": 2.68}, "band_edges_from_the_vacuum_eV": {"r²SCAN+rVV10": {"highest_filled": -5.15, "lowest_empty": -3.66}, "HSE06-D3(BJ)": {"highest_filled": -5.89, "lowest_empty": -3.21}}, "dipole_e_Å": -0.28, "other_bonds_since_the_reactants": "Zn96–O106, Zn97–O105, Zn97–O106, Zn100–O105 and O103–Ga115 formed, and Zn92–O106, Zn94–O105, Zn94–O106, Zn95–O103, Zn97–O103 and Zn99–O105 parted"}, {"state": "the leaving gas", "is": "a molecule of CH₄", "lengths_Å": {"H112–C116": 1.09}, "bonded_neighbours_Å": {"H112": "C116 1.09", "C116": "H119 1.09, H117 1.09, H118 1.09, H112 1.09"}, "bader_charges_e": {"H112": -0.01, "C116": 0.02}, "homo_lumo_gap_eV": {"r²SCAN+rVV10": 9.74, "HSE06-D3(BJ)": 10.18}}]}, "structures": {"about": "Positions in Å of the reacting groups and the atoms that hold them, with the vacuum along +z. The slab is periodic in its plane, so two bonded atoms may be printed a cell apart. The minima and saddles are r²SCAN+rVV10's.", "the path's start": "Zn97 -2.06 9.56 15.57; Zn99 -1.89 3.31 15.04; Zn102 -2.02 6.64 15.37; O103 0.38 7.48 17.27; O106 -2.27 7.95 16.90; H112 -2.94 7.89 17.59; Ga115 0.72 5.90 18.38; C116 -0.34 4.29 17.71; H117 -0.43 3.67 18.61; H118 0.09 3.61 16.95; H119 -1.36 4.56 17.40; C120 0.02 6.44 20.14; H121 -1.05 6.67 20.08; H122 0.53 7.32 20.52; H123 0.14 5.64 20.88; C124 2.69 5.70 18.14; H125 3.19 5.33 19.04; H126 3.09 6.69 17.92; H127 2.97 5.01 17.33", "saddle 1": "Zn97 -2.07 9.57 15.55; Zn99 -1.88 3.33 15.53; Zn102 -2.04 6.64 15.30; O103 0.26 7.17 17.21; O106 -2.27 7.94 16.89; H112 -2.97 7.90 17.55; Ga115 0.35 5.64 18.37; C116 -1.05 4.05 17.44; H117 -1.36 3.51 18.33; H118 -0.13 3.74 16.96; H119 -1.57 4.96 17.17; C120 -0.54 6.13 20.05; H121 -1.54 6.50 19.85; H122 0.02 6.92 20.56; H123 -0.62 5.28 20.73; C124 2.19 4.96 18.17; H125 2.36 4.06 18.77; H126 2.90 5.72 18.50; H127 2.43 4.70 17.13", "saddle 2": "Zn97 -2.05 9.62 15.40; Zn99 -1.91 3.26 15.66; Zn102 -2.04 6.52 15.43; O103 0.44 7.84 17.37; O106 -2.10 7.43 17.16; H112 -2.81 7.22 17.77; Ga115 0.43 6.34 18.45; C116 -1.76 3.43 17.64; H117 -2.53 2.85 18.16; H118 -0.79 3.10 18.02; H119 -1.90 4.48 17.94; C120 -0.67 6.53 20.04; H121 -1.26 7.44 19.99; H122 -0.04 6.55 20.93; H123 -1.34 5.67 20.13; C124 1.76 4.99 18.01; H125 2.10 4.50 18.93; H126 2.63 5.42 17.50; H127 1.35 4.19 17.38", "saddle 3": "Zn97 -2.05 9.67 15.33; Zn99 -1.90 3.32 15.40; Zn102 -1.96 6.42 15.53; O103 0.77 7.81 17.40; O106 -1.53 5.81 17.27; H112 -1.76 4.45 17.23; Ga115 -0.01 6.20 18.23; C116 -2.05 3.25 17.63; H117 -2.09 2.23 17.21; H118 -1.29 3.18 18.41; H119 -3.03 3.41 18.10; C120 -0.40 6.79 20.07; H121 -1.13 7.60 20.06; H122 0.49 7.14 20.60; H123 -0.84 5.98 20.65; C124 1.42 4.82 17.91; H125 1.73 4.40 18.87; H126 2.32 5.26 17.46; H127 1.12 3.95 17.31", "the path's end": "Zn97 -2.03 9.63 15.38; Zn99 -1.91 3.28 15.04; Zn102 -2.00 6.48 15.62; O103 0.99 7.96 17.43; O106 -1.78 6.65 17.44; H112 -2.14 4.20 17.60; Ga115 -0.19 6.57 18.29; C116 -2.22 3.15 17.90; H117 -1.47 2.53 17.39; H118 -2.03 3.09 18.97; H119 -3.22 2.77 17.68; C120 -0.23 7.15 20.18; H121 -0.73 8.11 20.27; H122 0.78 7.24 20.60; H123 -0.78 6.43 20.79; C124 0.92 4.95 17.81; H125 1.24 4.37 18.68; H126 1.84 5.24 17.30; H127 0.34 4.22 17.21"}, "notes_on_the_results": {"doubts": ["The products apart lie below the path's end, so the surface or the molecule has rearranged, and the desorption energy is no plain binding energy.", "The barrier counts from a well 0.58 eV below the whole adsorbed gas, in which a ligand has passed to the surface (Zn99–C116 formed). It isn't that of a direct exchange."]}, "run_times": ["search for the step's paths with the learned potential PET-MAD and D3(BJ) (127 atoms): 3,796 s on 16 vCPUs (AMD EPYC).", "first guesses at the step's saddles with the learned potential PET-MAD and D3(BJ) (127 atoms): 559 s on 16 vCPUs (AMD EPYC).", "searches for saddles and their ends with a learned potential, and not DFT, 3 runs (127 atoms): 27 to 280 s each on one shared H100.", "turning groups about their bonds, with no energies: 2 s on 4 vCPUs (AMD EPYC).", "relaxations with a learned potential, and not DFT, 2 runs (122 to 127 atoms): 30 to 58 s each on one shared H100.", "checks of the proposed structures with the learned potential PET-MAD and D3(BJ), 2 runs (127 atoms): 41 to 315 s each on 8 vCPUs (AMD EPYC, Intel Xeon).", "r²SCAN+rVV10 relaxation in our DFT code, with the learned potential PET-MAD choosing the steps, 13 runs (114 to 127 atoms): 33 to 283 s each on 16 vCPUs (AMD EPYC, AMD EPYC 9755, Intel Xeon, Intel Xeon 6975P-C).", "r²SCAN+rVV10 single point in our DFT code, with a search for lower electronic states, 25 runs (114 to 127 atoms): 41 to 176 s each on 16 vCPUs (AMD EPYC, AMD EPYC 9755, Intel Xeon).", "r²SCAN+rVV10 relaxation of a molecule in our DFT code, with the learned potential PET-MAD choosing the steps, 5 runs (5 to 13 atoms): 13 to 44 s each on 8 vCPUs (AMD EPYC, AMD EPYC 9755, Intel Xeon).", "r²SCAN+rVV10 single point of a molecule in our DFT code, with a search for lower electronic states, 5 runs (5 to 13 atoms): 17 to 38 s each on 8 vCPUs (AMD EPYC, AMD EPYC 9755, Intel Xeon).", "r²SCAN+rVV10 search for saddles and their ends in our DFT code, with the learned potential PET-MAD choosing the steps, 2 runs (127 atoms): 2,263 to 4,246 s each on 16 vCPUs (AMD EPYC 9755, Intel Xeon 6975P-C).", "search for the lowest product with the learned potential PET-MAD and D3(BJ) (127 atoms): 424 s on 16 vCPUs (AMD EPYC).", "relaxations with the learned potential PET-MAD and D3(BJ) (122 atoms): 42 s on 16 vCPUs (Intel Xeon).", "rev-vdW-DF2 single point of a molecule in our DFT code, with a search for lower electronic states, 3 runs (5 to 13 atoms): 20 s each on 8 vCPUs (AMD EPYC, AMD EPYC 9755, Intel Xeon).", "RPBE single point of a molecule in our DFT code, with a search for lower electronic states, 3 runs (5 to 13 atoms): 10 to 11 s each on 8 vCPUs (AMD EPYC, AMD EPYC 9755, Intel Xeon).", "HSE06-D3(BJ) single point of a molecule in our DFT code, with a search for lower electronic states, 3 runs (5 to 13 atoms): 10 to 38 s each on 8 vCPUs (AMD EPYC, AMD EPYC 9755).", "ωB97M-V single point of a molecule in our DFT code, with a search for lower electronic states, 2 runs (5 to 13 atoms): 28 to 98 s each on 8 vCPUs (AMD EPYC).", "rev-vdW-DF2 single point in our DFT code, with a search for lower electronic states, 2 runs (114 to 122 atoms): 48 to 86 s each on 16 vCPUs (AMD EPYC, AMD EPYC 9755).", "RPBE single point in our DFT code, with a search for lower electronic states, 2 runs (114 to 122 atoms): 33 to 81 s each on 16 vCPUs (AMD EPYC, AMD EPYC 9755).", "HSE06-D3(BJ) single point in our DFT code, with a search for lower electronic states (114 atoms): 16 s on one H200.", "ωB97M-V single point in our DFT code, with a search for lower electronic states (114 atoms): 21 s on one H200.", "rev-vdW-DF2 single points on 5 structures in our DFT code, with a search for lower electronic states (127 atoms): 503 s on 16 vCPUs (AMD EPYC 9755).", "RPBE single points on 5 structures in our DFT code, with a search for lower electronic states (127 atoms): 551 s on 16 vCPUs (AMD EPYC 9755).", "HSE06-D3(BJ) single points on 5 structures in our DFT code, with a search for lower electronic states (127 atoms): 70 s on one H100.", "ωB97M-V single points on 5 structures in our DFT code, with a search for lower electronic states (127 atoms): 117 s on one H100.", "r²SCAN+rVV10 force constants by finite differences in our DFT code, 15 runs (114 to 127 atoms): 285 to 1,994 s each on 16 vCPUs (AMD EPYC, AMD EPYC 9755, Intel Xeon).", "r²SCAN+rVV10 force constants by finite differences in our DFT code, 4 runs (5 to 13 atoms): 102 to 386 s each on 8 vCPUs (AMD EPYC, AMD EPYC 9755, Intel Xeon).", "search for paths from the adsorbed complex with the learned potential PET-MAD and D3(BJ) (127 atoms): 4,640 s on 8 vCPUs (AMD EPYC 9755).", "r²SCAN+rVV10 search for a saddle in our DFT code, with the learned potential PET-MAD choosing the steps, 2 runs (127 atoms): 209 to 368 s each on 16 vCPUs (AMD EPYC 9755).", "HSE06-D3(BJ) single point in our DFT code, with a search for lower electronic states (122 atoms): 14 s on one H100.", "ωB97M-V single point in our DFT code, with a search for lower electronic states (122 atoms): 24 s on one H100.", "rev-vdW-DF2 single points on 8 structures in our DFT code, with a search for lower electronic states (127 atoms): 673 s on 16 vCPUs (AMD EPYC 9755).", "RPBE single points on 8 structures in our DFT code, with a search for lower electronic states (127 atoms): 543 s on 16 vCPUs (AMD EPYC 9755).", "HSE06-D3(BJ) single points on 8 structures in our DFT code, with a search for lower electronic states (127 atoms): 110 s on one H100."]}